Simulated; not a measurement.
{"formula": "Sr2NF", "space_group": "Fd-3m", "property": "point defect", "of": {"defect": "O on F's site"}, "method": {"name": "r²SCAN supercell at one k-point, searched from several starting structures in PBEsol, relaxed in VASP, given its energies by single points in our DFT code, corrected for its size, and set against HSE06's band edges", "program": "VASP 6.6.1 for the supercells' structures, with our DFT code for their energies, our DFT code for the band edges and the permittivity, and pydefect 0.10.1 for the correction", "known_error": "Twenty-four acceptors' levels were 0.26 eV from measured ones on average, and mostly too deep, and localised holes were up to 0.8 eV too deep; formation energies were 0.5 eV off for Schottky and Frenkel pairs, nearly all in halides, and a like calculation of neutral oxygen vacancies was 0.8 eV off. All those tests but the oxygen vacancies' had VASP's energies for the supercells, and not our DFT code's. The cells weren't relaxed again in our DFT code, which would usually change the energies only slightly. A capture's relaxation and emission peak are more sensitive to that."}, "notes": ["Charges from +1 to −1 were calculated, in a supercell of 64 atoms whose images lie 10.6 Å apart. There, at one mean-value k-point, away from Γ, VASP relaxed six defect structures with PBEsol, and then, with r²SCAN, the best at each charge that the defect held. A relaxation stops, often at its first step in the second functional, once it is predicted to gain under 4 meV more in the first or 8 meV in the second, and that gain is counted. One that runs out of steps may have up to 50 meV left. The size correction (after Kumagai and Oba) uses a static permittivity of 21.", "The remaining notes are on the crystal's structure and ground state.", "The gap in r²SCAN is typically 20 to 30% too narrow, by our tests."], "caution": "Some of these results are doubtful; see the notes after them.", "values": {"host_band_gap_eV": 2.45, "stable_charges": [0, -1], "further_charges_may_be_stable": true, "transition_levels": [{"charges": "0/-1", "above_valence_band_eV": 0.75, "below_conduction_band_eV": 1.7, "kind": "hole localised at the defect"}], "formation_energy_with_fermi_level_at_valence_band_top_eV": {"0": 1.01, "-1": 1.76}, "formation_energy_with_fermi_level_in_mid_gap_eV": 0.54, "growth_for_these_energies": {"favours_the_defect": "most", "chemical_potentials_from_elements_at_0_K_eV": {"O": -5.44, "F": -6.23}, "in_equilibrium_with": ["N₂ gas at 1000 K and 1 bar", "solid Sr₂N from the Materials Project", "solid SrO from the Materials Project"]}, "unpaired_electrons": {"0": 1, "-1": 0}, "capture_of_a_carrier": {"charge_before": 0, "captures": "electron", "zero_phonon_line_eV": 1.7, "relaxation_energy_eV": 0.59, "mean_phonon_energy_meV": 40, "huang_rhys_factor": 15.0, "classical_barrier_to_nonradiative_capture_eV": 0.52, "emission_peak_if_radiative_eV": 1.11, "emission_width_at_300_K_eV": 0.45}}, "structure": {"origin_choice": 2, "cell": {"a": 10.644}, "sites": [["Sr", "32e", 0.2411, 0.2411, 0.2411], ["N", "16c", 0, 0, 0], ["F", "16d", 0.5, 0.5, 0.5]], "relaxed_in": "r²SCAN", "starting_structure": "a calculated one from the Open Quantum Materials Database"}, "ground_state": {"method": "r²SCAN", "program": "our DFT code", "energy_above_hull_meV_per_atom": 0, "magnetic_order": "none"}, "notes_on_the_results": {"notes": ["Aligned by the mean electrostatic potential, HSE06's valence-band top lies 0.51 eV below r²SCAN's, and its conduction-band bottom 0.18 eV above r²SCAN's, whose gap is 1.76 eV with the supercell's settings. Unless it is said below, a deep level stays put while those edges move, so its depth changes by that edge's shift.", "The formation energies and levels are from single points in our DFT code with r²SCAN, at the same k-point, on the structures that VASP relaxed: the perfect cell's and the defect's at a charge of −1, and also as the trapped hole distorts it. The elements' energies are our DFT code's too, as the chemical potentials are. The structures, the spins, the orbitals that decide which states count and the relaxation that follows a capture are VASP's. So are r²SCAN's own gap and band edges above, and the energy by which the perfect crystal traps a carrier, which therefore compares only roughly with the energies here.", "At the level (0/−1) the hole is localised on a single N (one with 6 Sr neighbours). Its energy is taken from the orbital that it empties, in the distorted cell with that orbital filled, since r²SCAN would spread it out, and moves with the valence-band top from r²SCAN to HSE06. It isn't known whether the defect can turn positive, since no starting structure put a second hole into the first one's distortion.", "At a charge of −1, it has 6 Sr at 2.66 Å, where F had 6 Sr at 2.76 Å. At a charge of 0 the defect has the localised hole. 62% of its orbital is on one N. The N's 6 bonds to Sr, of 2.55 to 2.67 Å, lengthen by 0.07 Å.", "At a charge of 0 the defect can capture an electron from the conduction-band bottom, which frees 1.70 eV. The atoms then move, by 1.8 amu^½ Å in mass-weighted distance, and give 0.59 eV to phonons, so the emission peaks at 1.11 eV. Of that relaxation, 0.32 eV is the correction for the cell's size, mostly for the ions' polarisation beyond it. The motion and its forces are only those within the cell. By the forces that set off that motion, the phonons' mean energy is 40 meV, and so the Huang–Rhys factor is 15. That makes the band 0.36 eV wide at half its height in the cold, and 0.45 eV at 300 K. The two states' parabolas cross 0.52 eV up, which is the classical barrier to capture without light. Any error in HSE06's gap passes into these energies. Stiff modes rule the phonons' mean energy, so the Huang–Rhys factor is a lower bound. In our tests in GaN, this method's emission peaks were 0.15 to 0.9 eV too low.", "By this method a hole also traps itself in the perfect crystal, by 0.45 eV, so no more than the rest of its depth binds it to the defect.", "F₂, N₂ and O₂ are taken as no richer than at 1000 K and 1 bar, and all else is at 0 K. With the Fermi level less than 0.69 eV below the conduction-band bottom its energy is below zero, so it would form until it had pushed the Fermi level back.", "Only the nearest neighbours are listed, so longer bonds may be left out. HSE06 often makes so wide a gap too narrow, by a few tenths of an eV or, in the widest, by over 2 eV, so levels may lie further from one edge or both than is given, and one just inside the true gap may be missed. The edges' error also passes into the formation energies of charged states, and of those with a shallow or localised carrier.", "Another form of this crystal is 2 meV per atom lower, so this one may be unstable to a distortion that this supercell can't hold."]}, "run_times": {"this_property": ["Our DFT code, r²SCAN single point, 4 runs: from 6 s (16 atoms, 3×3×3 k-mesh) to 59 s (64 atoms, 1 k-point) on 4 vCPUs, summing to 2.2 min.", "Our DFT code, HSE06 single point with band energies (16 atoms, 3×3×3 k-mesh, bands at 2 k-points): 37 s on 16 vCPUs (AMD EPYC).", "Our DFT code, r²SCAN single point with band energies, 2 runs (16 atoms, 4×4×4 k-mesh): 8 s (bands at 14 k-points) and 9 s (bands at 4 k-points) on 4 vCPUs.", "Our DFT code, r²SCAN DFPT Γ-point phonons, permittivity and Born charges with their ground state (16 atoms, 4×4×4 k-mesh, further k-points of its own for the field's response): 23 s on 16 vCPUs (AMD EPYC).", "pydefect, finite-size charge corrections, 10 runs: 2 to 5 s each on 4 vCPUs (AMD EPYC), summing to 29 s.", "Its runs, timed or not, include those on the perfect crystal, and any on an element, but not those behind its hull of competing phases."]}}